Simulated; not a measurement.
{"formula": "TiFeSi", "space_group": "Amm2", "property": "plasma frequency and Fermi velocity", "method": {"name": "r²SCAN", "program": "The DFT code and BoltzTraP2 26.3.1", "known_error": "In our tests on 28 metals, its plasma frequencies missed the measured ones by 13% in the median and were mostly too high, most of all in the magnets Fe and FeSn, at 1.7 and 2.6 times the measured."}, "notes": ["BoltzTraP2 interpolated the bands from 165 irreducible k-points. The sums over the Fermi surface are at 300 K, without spin–orbit coupling. The plasma frequency is Drude's, unscreened. All electrons are taken to have one mean free path λ, which isn't calculated. Correlations that make electrons heavier are left out.", "These are the figures of the magnetic order that is given, and can change much with that order.", "The remaining notes are on the crystal's structure and ground state.", "A non-collinear magnetic order, of which none was calculated, may be lower.", "r²SCAN can give a metal moments that are too large, or that the real one lacks, and can choose the wrong order."], "caution": "The crystal's structure or ground state is in some doubt; see the notes after the results.", "values": {"plasma_frequency_eV": 2.32, "rms_fermi_velocity_1e5_m_per_s": 2.49, "resistivity_times_mean_free_path_1e-16_ohm_m2": 24.0, "lowest_plasma_frequency_eV": 1.67, "highest_plasma_frequency_eV": 3.15, "resistivity_times_mean_free_path_along_best_axis_1e-16_ohm_m2": 13.7, "resistivity_times_mean_free_path_along_worst_axis_1e-16_ohm_m2": 41.9}, "structure": {"cell": {"a": 3.334, "b": 11.167, "c": 6.374}, "sites": [["Ti", "2a", 0, 0, 0], ["Ti", "4d", 0, 0.2038, 0.3875], ["Fe", "2b", 0.5, 0, 0.3347], ["Fe", "4e", 0.5, 0.1276, 0.7146], ["Si", "2a", 0, 0, 0.5903], ["Si", "4e", 0.5, 0.1663, 0.0894]], "relaxed_in": "r²SCAN", "starting_structure": "a measured one from the Crystallography Open Database"}, "ground_state": {"method": "r²SCAN", "program": "dft", "energy_above_hull_meV_per_atom": 0, "magnetic_order": "antiferromagnetic"}, "notes_on_the_results": {"notes": ["The plasma frequency is 3.15 eV along a, 1.83 along c and 1.67 along b, with a root mean square of 2.32.", "The resistivity times λ is 13.7 × 10⁻¹⁶ Ω m² along a, 35.7 along c and 41.9 along b, with a harmonic mean of 24.0.", "The remaining notes are on the crystal's structure and ground state.", "The crystal's structure is within 0.1 Å of space group P-62m.", "The crystal's relaxation began in space group Ima2 with 18 atoms in the primitive cell, and ended within 0.03 Å of the higher symmetry of space group Amm2.", "Learned potentials relaxed some other structures of this formula and put them higher, and DFT didn't calculate them, so one may still be lower."]}, "run_times": {"this_property": ["r²SCAN single point with band energies, 3 runs (18 atoms, 396 k-points, spin-polarised): from 58 s (bands at 66 k-points) to 2.9 min (bands at 320 k-points) on 16 vCPUs, summing to 5.1 min.", "BoltzTraP2, band interpolation and Boltzmann transport, 2 runs (18 atoms, 20 bands): 7 s (66 irreducible k-points) and 7 s (165 irreducible k-points) on 4 vCPUs (Intel Xeon).", "Together these used 83 vCPU-minutes."]}}